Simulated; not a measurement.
{"formula": "Sr3La(CN2)2F5", "space_group": "Cm", "property": "spin–orbit splittings at the band edges", "method": {"name": "r²SCAN with spin–orbit coupling", "program": "dft", "known_error": "In our tests on 11 semiconductors with no atom heavier than tellurium, r²SCAN's split-off energies were typically 5% under the measured ones (in Carrier and Wei, arXiv:cond-mat/0403409), while its gaps are usually too narrow, and its spin splittings have had only one test against measurement (Sakano et al., arXiv:1205.3005)."}, "notes": ["The bands, and so the gap, were made self-consistent with spin–orbit coupling, with no atom moved.", "Coordinates of k are in the reciprocal axes of the conventional cell.", "The remaining notes are on the crystal's structure and ground state.", "The gap in r²SCAN is typically 20 to 30% too narrow, by our tests."], "values": {"r²SCAN_gap_without_the_coupling_eV": 4.28, "r²SCAN_gap_with_the_coupling_eV": 4.26, "valence_top_at": "near k = (0, 0.92, 0.5)", "conduction_bottom_at": "zone-boundary point k = (0, 1, 0)", "valence_spin_splitting_meV": 5, "valence_spin_splitting_coefficient_α_eV_Å": 0.06, "conduction_spin_splitting_meV": 0, "conduction_spin_splitting_coefficient_α_eV_Å": "under 0.05"}, "structure": {"cell": {"a": 6.573, "b": 11.541, "c": 6.548, "beta": 119.81}, "sites": [["Sr", "2a", 0, 0, 0], ["Sr", "4b", 0.1735, 0.3418, 0.3314], ["La", "2a", 0.3319, 0, 0.6646], ["C", "4b", 0.1861, 0.2486, 0.8235], ["N", "4b", 0.1132, 0.3363, 0.7015], ["N", "4b", 0.2604, 0.1604, 0.9427], ["F", "2a", 0.4129, 0, 0.3367], ["F", "2a", 0.6592, 0, 0.0682], ["F", "2a", 0.924, 0, 0.5884], ["F", "4b", 0.061, 0.1383, 0.336]], "relaxed_in": "r²SCAN", "starting_structure": "a calculated one from the Materials Project"}, "ground_state": {"method": "r²SCAN", "program": "dft", "energy_above_hull_meV_per_atom": 0, "magnetic_order": "none"}, "notes_on_the_results": {"notes": ["Without the coupling, neither edge is a threefold level that lies clear of the other bands, so no split-off energy is given.", "Spins at the valence edge: the band's two branches lie 5.0 meV apart. The edge lies 0.045 Å⁻¹ from the zone-boundary point k = (0, 1, 0.5), where time reversal makes them meet, and under 1 meV higher than the band there. Near that point they part by 2αk, with a linear coefficient α of 0.06 eV Å along [0 1 0] and next to nothing across it. The spins keep mostly to one axis, roughly along [2 0 3]. Their component along it makes up 99% of their squared length, with each direction of k weighted by its splitting squared. Rashba's pattern makes up 54% of the spins' squared length, with the same weights.", "Spins at the conduction edge: the band's two branches lie within 1 meV of each other. Near the zone-boundary point k = (0, 1, 0) they have no splitting that is linear in k, or one with a coefficient under 0.05 eV Å. The fit gives about 0.028, which is too small to be resolved here."]}, "run_times": {"this_property": ["r²SCAN+SOC single point with band energies (15 atoms, 48 k-points, with a search for the band edges over many further k-points): 44 s on 16 vCPUs (AMD EPYC)."]}}